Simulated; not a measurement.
{"formula": "CsGeB3O7", "space_group": "Pna2_1", "property": "relaxed structure and ground state", "method": {"name": "r²SCAN+D4", "program": "dft", "in_general": "The crystal is relaxed with density functional theory in a plane-wave PAW code, using r²SCAN+D4, with spin. That is r²SCAN, a meta-GGA functional, with the D4 correction for dispersion forces. DFT starts from a learned potential's guess (PET-MAD or PET-OMat) where that lies near the starting structure, and from the starting structure too where the guess goes far. A few collinear magnetic orders are tried wherever a moment survives, and the relaxation keeps the starting symmetry unless such an order lowers it. All this is at 0 K, for perfectly ordered crystals, without zero-point energy, spin–orbit coupling or a Hubbard U. D4 adds an attraction between pairs of atoms, whose strength goes by their elements, their numbers of neighbours and their estimated charges, and a term for triples. For many elements the pairs' strength can change abruptly with the number of neighbours, which put steps of up to 40 meV per atom in the energies of their measured crystals as we scaled the cells. Such steps turned up with Be, Na, Mg, K, Ca, Cr, Mn, Fe, Co, Ni, Rb, Sr, Tc, Ru, Pd, In, Sn, Cs, Ba, Eu, Re, Os, Tl and Pb, though seldom with some of them. Smaller ones, of up to about 7 meV per atom, also turned up with some of the other elements, most often Mo and W."}, "notes": ["The dispersion term of r²SCAN+D4 can change abruptly with an atom's number of neighbours. As we scaled measured crystals' cells, this put steps of up to 5 meV per atom in the energies of some with Cs. We didn't check this crystal or its elements' references for such a step. One could make its cell and energy wrong."], "values": {"volume_Å3_per_atom": 13.57, "density_g_per_cm3": 3.57, "formation_energy_eV_per_atom": -2.42, "band_gap_eV": 5.57, "least_direct_gap_eV": 5.57, "magnetic_order": "none"}, "structure": {"cell": {"a": 9.546, "b": 9.747, "c": 7.001}, "sites": [["Cs", "4a", 0.004, 0.1711, 0], ["Ge", "4a", 0.2287, 0.39, 0.4875], ["B", "4a", 0.0386, 0.7198, 0.9521], ["B", "4a", 0.1502, 0.5657, 0.1924], ["B", "4a", 0.173, 0.5094, 0.8616], ["O", "4a", 0.0714, 0.6756, 0.1473], ["O", "4a", 0.0913, 0.6164, 0.8124], ["O", "4a", 0.1021, 0.8537, 0.9138], ["O", "4a", 0.1124, 0.2606, 0.429], ["O", "4a", 0.1843, 0.5483, 0.3813], ["O", "4a", 0.1993, 0.4771, 0.0532], ["O", "4a", 0.2368, 0.4221, 0.7352]], "relaxed_in": "r²SCAN+D4", "starting_structure": "a measured one from the Crystallography Open Database", "before_relaxation": {"space_group": "Pna2_1", "cell": {"a": 9.542, "b": 9.823, "c": 7.009}, "sites": [["Cs", "4a", 0.0035, 0.173, 0], ["Ge", "4a", 0.2301, 0.3904, 0.4883], ["B", "4a", 0.0394, 0.7178, 0.9548], ["B", "4a", 0.1524, 0.5646, 0.1914], ["B", "4a", 0.1749, 0.5109, 0.8611], ["O", "4a", 0.0742, 0.6744, 0.1482], ["O", "4a", 0.0919, 0.6163, 0.8131], ["O", "4a", 0.1014, 0.8522, 0.9145], ["O", "4a", 0.1125, 0.2635, 0.432], ["O", "4a", 0.1875, 0.5469, 0.3796], ["O", "4a", 0.2008, 0.4781, 0.0514], ["O", "4a", 0.2386, 0.4247, 0.7342]]}}, "measured": ["Measured at an unlisted temperature: a = 9.542 Å, b = 9.823 Å and c = 7.009 Å (Kong et al., Inorganic Chemistry, 2008; COD 4306484). The relaxed volume is 0.8% smaller. In the measured cell, the relaxed fractional coordinates put every atom within 0.04 Å of its measured place."], "notes_on_the_results": {"notes": ["Relaxed CsGeB₃O₇: space group Pna2_1, 48 atoms in the primitive cell, 13.57 Å³ per atom, 3.57 g/cm³", "Neighbours: Cs has 12 O at 2.97 to 3.84 Å and 1 Ge at 3.75 Å [2 more O at 4.22 to 4.23 Å]. Ge has 4 O (2 at 1.73 and 2 at 1.76 Å) [GeO₄ tetrahedron, angles 106 to 113°]. B1 has 4 O (2 at 1.46, 1 at 1.47 and 1 at 1.49 Å). B2 and B3 have 3 O at 1.35 to 1.40 Å. O1 and O2 have 2 B at 1.35 to 1.49 Å (123 to 125° apart) and 1 Cs at 2.97 to 3.15 Å. O3 and O5 have 1 B at 1.37 to 1.46 Å, 1 Ge at 1.73 to 1.76 Å (B–O–Ge 121 to 125°) and 2 Cs at 3.08 to 3.38 Å. O4 has 1 B at 1.46 Å, 1 Ge at 1.73 Å (B–O–Ge 121°) and 1 Cs at 3.29 Å. O6 has 2 B at 1.38 and 1.40 Å (118° apart) and 2 Cs at 3.27 and 3.54 Å. O7 has 1 B at 1.37 Å, 1 Ge at 1.76 Å (B–O–Ge 137°) and 3 Cs (1 at 3.28, 1 at 3.79 and 1 at 3.84 Å). The shortest Cs–B distance is 3.36 Å.", "Formation energy: −2.420 eV per atom, from bcc Cs (space group Im-3m), Ge (space group Fd-3m), α-rhombohedral B (space group R-3m) and O₂ molecules.", "Magnetism: no moments survive from a start with parallel spins.", "Band gap (r²SCAN+D4): 5.57 eV, direct, at Γ."]}, "run_times": {"this_calculation": ["The learned potential PET-MAD, first guess at the structure, which DFT may not use (48 atoms): 22 s on 4 vCPUs (AMD EPYC).", "r²SCAN+D4 single point, 2 runs (48 atoms): 27 s (16 k-points, spin-polarised) and 31 s (72 k-points) on 16 vCPUs (AMD EPYC).", "r²SCAN+D4 relaxation (48 atoms, 16 k-points, 7 steps): 57 s on 16 vCPUs (Intel Xeon).", "r²SCAN+D4 single point with band energies, 2 runs (48 atoms, 16 k-points): 19 s (bands at 4 k-points) and 90 s (bands at 47 k-points) on 16 vCPUs (Intel Xeon).", "Together these used 61 vCPU-minutes."]}}